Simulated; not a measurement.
{"formula": "Ca2RuPt3Si4", "space_group": "P-4m2", "property": "Mössbauer parameters", "of": {"nucleus": "99Ru"}, "method": {"name": "r²SCAN", "program": "dft", "known_error": "In our tests its isomer shifts missed 11 measured ones by 0.06 mm/s on average, of a range of 1.9."}, "notes": ["The parameters are for atoms at rest. Velocities are for the γ ray of 89.4 keV. The coupling is eQVzz, for the excited level's tabulated quadrupole moment Q of +231 mb (Stone, IAEA, INDC(NDS)-0833, 2021).", "The isomer shift is against Ru metal, from the density at the nucleus by a straight line that is fitted to the measured shifts of 11 sites. Four of those are complex ions, which we calculated in salts of our own choice. We haven't compared this nucleus's calculated couplings with measured ones.", "Spin–orbit coupling is left out, which can move the gradients at and beside Pt. In our tests it moved some heavy elements' by next to nothing, and Bi's in Bi₂Se₃ by over half."], "caution": "Some of these results are doubtful; see the notes after them.", "structure": {"cell": {"a": 4.132, "c": 10.014}, "sites": [["Ca", "2g", 0, 0.5, 0.2512], ["Ru", "1a", 0, 0, 0], ["Pt", "1b", 0.5, 0.5, 0], ["Pt", "2g", 0, 0.5, 0.6286], ["Si", "1c", 0.5, 0.5, 0.5], ["Si", "1d", 0, 0, 0.5], ["Si", "2g", 0, 0.5, 0.8741]], "relaxed_in": "r²SCAN", "starting_structure": "a calculated one from the Alexandria database"}, "values": {"sites": {"Ru": {"isomer_shift_mm_per_s": -0.39, "quadrupole_coupling_mm_per_s": 0.06, "Vzz_1e21_V_per_m2": 0.77, "asymmetry": 0, "Vzz_axis": "along c"}}}, "ground_state": {"method": "r²SCAN", "program": "dft", "energy_above_hull_meV_per_atom": 0, "magnetic_order": "none"}, "notes_on_the_results": {"notes": ["At Ru, a coarser mesh of k-points changes the quadrupole coupling by 0.01 mm/s.", "By Löwdin's projections, Ru's d orbitals hold 7.57 electrons, and dxy + dx²−y² − (dxz + dyz)/2 − dz² is −0.31, with z along the axis of Vzz. These counts move charge from anions to cations, so they compare only between sites with like neighbours, and to about 0.03 electron. A positive imbalance makes Vzz more positive, but uneven p orbitals, which aren't counted, often outweigh it."]}, "run_times": {"this_property": ["r²SCAN single point with electric field gradients, 2 runs (10 atoms): 15 s (1,152 k-points) and 19 s (2,312 k-points) on 16 vCPUs (AMD EPYC).", "r²SCAN single point (10 atoms, 576 k-points): 33 s on 4 vCPUs (AMD EPYC).", "Together these used 11 vCPU-minutes."]}}